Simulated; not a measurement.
{"formula": "YAl", "space_group": "Cmcm", "property": "a calculation that gave no result", "of": {"calculation": "a search for hops in a learned potential", "settings": {"ion": "Al", "by": "vacancy"}}, "method": {"name": "a search for hops in a learned potential, for the crystal as relaxed in r²SCAN", "program": "UPET 0.3.1, and the DFT code"}, "caution": "The crystal's structure or ground state is in some doubt; see the notes after the results.", "structure": {"cell": {"a": 4.372, "b": 11.16, "c": 4.193}, "sites": [["Y", "4c", 0, 0.1407, 0.25], ["Al", "4c", 0, 0.4286, 0.25]], "relaxed_in": "r²SCAN", "starting_structure": "a calculated one from the Materials Project"}, "ground_state": {"method": "r²SCAN", "program": "dft", "energy_above_hull_meV_per_atom": 9, "magnetic_order": "ferromagnetic"}, "notes_on_the_results": {"notes": ["No barrier is given for Al by vacancies in all three directions, since the lowest path that was found between Al's own sites needs a hop of 5.01 Å, while Y's lie 3.13 Å from them, so that a cycle of jumps through those, which isn't tried, may be lower. So DFT had no sound path to calculate. The search ran in the learned potential PET-OMat, in a supercell of 48 atoms that repeats every 11.2 Å, with the crystal's lattice held. The vacancy and its saddles were then relaxed again in a cell of 288 atoms (20.1 Å), whose energies are given. Energies are counted from the vacancy's lowest form. The lowest hops are one of 2.63 Å in the bc plane, with its saddle at 0.41 eV; one of 4.37 Å along a, at 2.28 eV; one of 4.19 Å along c, at 2.55 eV; one of 5.01 Å, at 2.64 eV; one of 5.99 Å along ⟨110⟩, at 2.95 eV. Of 7 candidate hops, all were followed to a saddle, and 1 of those proved to be several hops in a row. As the potential relaxes them, without DFT, the hops that it followed to a saddle cross the crystal in all three directions at 2.64 eV, which fails a check and may be far off. That figure doesn't count as a value. Every barrier, place, length and energy here, but the perfect crystal's, comes from structures that the learned potential relaxed and DFT didn't. In the supercell the potential has 0.39 eV for the saddle that limits its own easiest path, and on the same structures, with no atom moved, a second potential, MACE-MPA-0, has 0.29 eV.", "The remaining notes are on the crystal's structure and ground state.", "The crystal lies 9 meV per atom above another structure of this formula, one built by analogy with a form of TbAl, in space group Pbcm.", "DFT often gives a metal weak moments that the real one lacks, so this one's may not be real."]}, "run_times": {"this_calculation": ["The learned potential PET-OMat, relaxations and nudged elastic bands for a vacancy's hops, then single points of the smaller cell in MACE-MPA-0 (47 atoms, at least 7 paths, minima and saddles relaxed again with 287 atoms): 23 min on 16 vCPUs (Intel Xeon)."]}}